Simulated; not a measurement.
{"material": "amorphous SiO₂/largely crystalline HfO₂ with an oxide layer of 75% Ga and 25% Sc", "family": "dipole layers between amorphous silica and largely crystalline hafnia", "design": {"dopant": "Sc", "codopant": "Ga", "share": 75}, "added_cations_1e14_per_cm2": {"Ga": 5.44, "Sc": 1.81}, "method": "Learned potentials made this structure. NEP89 quenched the two films, and PET-MAD relaxed them, and then, with every mass set to 25 u, melted the middle of the stack at 5000 K, held it at 3200 K for 4.5 ps, cooled it to 1400 K in 9 ps and then to 100 K, and relaxed it. r²SCAN at 500 eV (PAW, Γ point, dipole correction) then relaxed it for up to 12 steps, towards 0.12 eV/Å. Atoms tagged 0 stayed where the potentials put them, and those tagged 2 moved as one body. The undoped stacks' and crystalline oxides' values were calculated beforehand in the DFT code, with the same PAW files. A threshold shift is the vacuum step of a blank, which is the same stack with a layer of HfO₂, less this stack's.", "check_against_measurements": "This method missed its check: for six elements, differences between mean shifts were 0.32 V off, where 0.25 was allowed and predicting no change gives 0.44. That supports a large change's direction, and not its size. The other quantities are unchecked. No measured shift was compared for Ga. Measured with Sc alone, in other stacks: −0.05 V for a whole film of its oxide, with fixed charge taken out (Adachi et al., ECS Transactions 11(4), 157, 2007).", "limits": "There is no silicon channel, gate metal or fixed charge, and the layer was put at the interface by hand. The potentials have no explicit long-range electrostatics. PET-MAD's energies favour large dipoles more than r²SCAN's do, so it probably exaggerates differences between layers. The slab's free faces can set its gap. The melt's height is fixed by an assumed volume for each oxide, which the added thickness mostly repeats.", "note": "This is one small glass. Its step scatters from glass to glass by 0.6 to 1.2 V, depending on the layer, so only the mean of many is a prediction. A state's shares are as the DFT code divides it among the atoms, and another division would give other shares.", "zero_of_the_shifts": "The blank only adds HfO₂ to HfO₂, which should shift nothing, yet its vacuum step lies 0.26 ± 0.05 V from that of the stack with no layer, for an unknown cause. So the zero of these shifts is unsure by about that much, and those from the blank were mostly more negative than the measured ones.", "threshold_shift_of_all_cells_V": {"mean": 0.043, "standard_error": 0.068, "cells": 127, "mean_from_the_stack_with_no_layer": 0.308}, "r2SCAN": {"vacuum_step_hafnia_less_silica_eV": -1.624, "slab_gap_eV": 3.777, "highest_filled_state_shares": {"Si": 0.0, "O": 0.94, "Hf": 0.05, "Ga": 0.0, "Sc": 0.0}, "lowest_empty_state_shares": {"Si": 0.01, "O": 0.27, "Hf": 0.05, "Ga": 0.07, "Sc": 0.61}, "threshold_shift_V": -0.68, "largest_force_left_eV_per_angstrom": 0.087, "dopants": {"Ga": {"effective_coordination_number": 3.85, "oxygen_bond_angstrom": 1.851, "share_of_its_oxygens_on_Si": 0.6, "share_of_its_oxygens_on_Hf": 0.45}, "Sc": {"effective_coordination_number": 4.15, "oxygen_bond_angstrom": 2.108, "share_of_its_oxygens_on_Si": 0.56, "share_of_its_oxygens_on_Hf": 0.56}}, "Si_O_Si_bridges": 38, "oxygens_on_one_Si": 20, "O_O_bonds": 0}, "structure_from_the_learned_potentials": {"cell_angstrom": [10.5, 10.5, 29.0], "elements": "Si O Si Si Si O O Si O O Si O O O O O Si O Si O O O O Si O Si Si O O O O Si O O O Si Si Si O O O Si Si Si Si O Si O O O O O O Si O O Si O O O O O O O O O Si O O Si O O Hf Hf O O O O Hf O Hf O O O O O O O Hf O O O O Hf Hf O O O Hf Hf O O Hf Hf O O O Hf O O O O O O O Hf Hf O Hf O O O O O O O O Hf O Hf O Hf Hf O O Hf O Hf O Hf O Hf Hf O Ga O O O O O O O O Ga Sc Ga Sc O O Ga Ga O Ga O", "tags": "00010100000110000111010101100011010000111011011010101100001101001110101121222121112211121121222212212221221122112221221111221112121121122122111111111111111111111111", "positions_angstrom": [[4.517, 4.554, 6.353], [3.075, 4.313, 7.046], [4.161, 9.939, 6.37], [6.516, 9.86, 12.135], [8.043, 7.101, 6.436], [4.334, 0.788, 10.411], [4.951, 3.144, 5.696], [3.866, 0.668, 8.851], [1.1, 3.578, 8.713], [8.564, 9.489, 8.802], [5.426, 1.963, 6.714], [10.078, 0.39, 10.514], [0.689, 2.041, 12.251], [9.339, 2.092, 8.441], [1.422, 2.11, 6.606], [8.844, 5.83, 5.839], [1.598, 0.598, 7.186], [5.105, 9.156, 11.957], [9.148, 0.987, 16.511], [7.364, 10.361, 10.83], [9.036, 8.365, 6.498], [6.346, 3.374, 10.686], [6.899, 2.22, 7.279], [0.418, 4.474, 14.693], [2.257, 0.732, 8.665], [5.853, 4.904, 10.992], [8.834, 9.858, 10.315], [7.51, 6.721, 7.933], [4.508, 1.939, 8.067], [8.569, 0.456, 6.544], [9.967, 10.364, 13.024], [9.199, 8.949, 12.822], [5.689, 4.797, 7.46], [5.113, 9.911, 14.583], [2.621, 10.382, 6.151], [6.006, 6.187, 8.232], [9.541, 4.578, 6.555], [8.461, 1.982, 7.06], [4.212, 4.799, 11.023], [6.052, 5.979, 9.817], [9.192, 8.564, 11.238], [9.264, 9.726, 7.334], [3.39, 4.115, 12.194], [10.231, 7.31, 15.08], [1.624, 3.633, 7.16], [1.888, 10.21, 11.829], [0.479, 0.476, 11.894], [5.227, 0.574, 5.898], [6.473, 5.407, 12.388], [0.638, 4.596, 6.296], [1.836, 4.319, 11.846], [5.017, 7.252, 7.511], [0.111, 0.954, 15.866], [5.22, 8.476, 15.404], [9.304, 4.631, 8.188], [4.519, 5.859, 5.362], [5.155, 7.275, 5.885], [0.322, 10.137, 7.379], [7.602, 9.193, 13.186], [6.627, 8.614, 16.174], [6.736, 7.377, 5.501], [8.817, 6.642, 15.352], [4.384, 8.617, 5.464], [4.37, 9.854, 8.01], [10.073, 7.849, 13.572], [9.92, 3.694, 10.668], [0.38, 3.589, 11.972], [8.979, 3.137, 6.038], [5.055, 7.133, 14.508], [10.008, 3.449, 9.073], [1.534, 2.43, 18.197], [10.184, 4.336, 13.246], [3.591, 2.832, 22.118], [1.815, 6.324, 19.52], [8.834, 1.422, 21.632], [3.593, 1.46, 23.592], [1.844, 3.95, 21.816], [3.518, 7.775, 19.991], [0.092, 2.836, 22.113], [3.561, 0.003, 19.712], [5.437, 1.259, 19.44], [1.684, 4.942, 17.694], [5.339, 1.422, 21.632], [3.589, 6.72, 23.563], [7.123, 2.406, 20.02], [0.305, 7.83, 19.862], [1.735, 3.606, 14.726], [1.846, 9.207, 21.804], [5.338, 6.326, 19.633], [0.047, 10.492, 19.509], [7.091, 4.281, 23.636], [0.041, 5.26, 19.683], [3.588, 4.278, 23.638], [0.094, 8.09, 22.084], [5.339, 5.428, 23.202], [8.84, 3.947, 21.821], [3.77, 8.318, 16.23], [3.597, 9.516, 23.622], [8.844, 0.166, 23.21], [0.067, 8.888, 18.107], [5.339, 3.948, 21.826], [0.093, 4.28, 23.631], [7.094, 8.087, 22.088], [3.272, 3.517, 18.091], [0.09, 6.72, 23.556], [5.337, 6.675, 21.61], [5.329, 2.808, 18.0], [8.64, 6.285, 19.518], [5.348, 9.205, 21.807], [1.843, 6.68, 21.606], [9.921, 4.02, 15.875], [3.204, 2.01, 16.536], [7.088, 1.462, 23.593], [0.095, 9.518, 23.622], [0.093, 1.461, 23.583], [8.763, 1.21, 19.551], [3.595, 8.088, 22.086], [7.088, 6.72, 23.564], [3.438, 2.636, 14.66], [3.566, 2.511, 19.899], [4.048, 4.638, 16.422], [5.46, 2.395, 15.006], [8.835, 6.677, 21.607], [7.098, 9.517, 23.627], [3.646, 5.215, 19.32], [9.089, 2.169, 17.702], [7.161, 10.467, 19.529], [1.843, 5.428, 23.195], [5.305, 10.26, 17.942], [7.088, 2.834, 22.119], [10.359, 2.617, 19.998], [7.027, 8.926, 18.134], [8.841, 5.428, 23.197], [6.09, 0.91, 12.724], [2.038, 7.5, 17.893], [5.346, 0.166, 23.211], [1.847, 1.424, 21.63], [10.449, 3.792, 18.244], [8.844, 9.205, 21.805], [1.847, 0.166, 23.208], [7.083, 7.795, 19.985], [1.819, 1.006, 19.574], [3.699, 8.993, 18.295], [1.931, 10.156, 17.689], [5.681, 3.596, 16.413], [5.332, 7.622, 18.154], [6.72, 4.776, 15.476], [7.925, 1.113, 15.474], [3.812, 2.495, 12.396], [3.976, 4.625, 13.654], [2.727, 0.764, 14.36], [8.79, 4.975, 17.901], [0.278, 8.373, 16.123], [6.338, 0.784, 14.712], [2.75, 6.366, 16.332], [1.893, 0.693, 16.105], [3.643, 10.409, 12.597], [8.816, 7.757, 18.134], [8.882, 10.191, 17.522], [8.404, 5.12, 16.144], [5.393, 2.011, 11.303], [6.935, 5.258, 19.575], [5.677, 5.555, 13.983], [0.926, 6.074, 15.02]]}, "structure_after_r2SCAN": {"cell_angstrom": [10.5, 10.5, 29.0], "elements": "Si O Si Si Si O O Si O O Si O O O O O Si O Si O O O O Si O Si Si O O O O Si O O O Si Si Si O O O Si Si Si Si O Si O O O O O O Si O O Si O O O O O O O O O Si O O Si O O Hf Hf O O O O Hf O Hf O O O O O O O Hf O O O O Hf Hf O O O Hf Hf O O Hf Hf O O O Hf O O O O O O O Hf Hf O Hf O O O O O O O O Hf O Hf O Hf Hf O O Hf O Hf O Hf O Hf Hf O Ga O O O O O O O O Ga Sc Ga Sc O O Ga Ga O Ga O", "tags": "00010100000110000111010101100011010000111011011010101100001101001110101121222121112211121121222212212221221122112221221111221112121121122122111111111111111111111111", "positions_angstrom": [[4.517, 4.554, 6.353], [3.075, 4.313, 7.046], [4.161, 9.939, 6.37], [6.156, 9.786, 12.108], [8.043, 7.101, 6.436], [4.222, 0.77, 10.421], [4.951, 3.144, 5.696], [3.866, 0.668, 8.851], [1.1, 3.578, 8.713], [8.564, 9.489, 8.802], [5.426, 1.963, 6.714], [9.664, 0.476, 10.678], [0.316, 2.016, 12.448], [9.339, 2.092, 8.441], [1.422, 2.11, 6.606], [8.844, 5.83, 5.839], [1.598, 0.598, 7.186], [4.729, 9.11, 11.953], [8.455, 0.83, 16.588], [7.009, 10.236, 10.779], [9.036, 8.365, 6.498], [6.107, 3.346, 10.832], [6.899, 2.22, 7.279], [-0.162, 4.4, 14.758], [2.257, 0.732, 8.665], [5.594, 4.886, 11.045], [8.546, 9.851, 10.338], [7.51, 6.721, 7.933], [4.508, 1.939, 8.067], [8.569, 0.456, 6.544], [9.653, 10.25, 13.14], [8.827, 8.884, 12.842], [5.689, 4.797, 7.46], [4.435, 9.803, 14.574], [2.621, 10.382, 6.151], [6.006, 6.187, 8.232], [9.541, 4.578, 6.555], [8.461, 1.982, 7.06], [3.945, 4.726, 11.077], [5.903, 5.907, 9.822], [8.921, 8.558, 11.253], [9.264, 9.726, 7.334], [3.104, 4.02, 12.233], [9.545, 7.201, 15.141], [1.624, 3.633, 7.16], [1.512, 10.213, 11.821], [0.106, 0.464, 12.021], [5.227, 0.574, 5.898], [6.1, 5.429, 12.473], [0.638, 4.596, 6.296], [1.548, 4.242, 11.938], [5.017, 7.252, 7.511], [-0.572, 0.824, 15.976], [4.526, 8.354, 15.406], [9.304, 4.631, 8.188], [4.519, 5.859, 5.362], [5.155, 7.275, 5.885], [0.322, 10.137, 7.379], [7.227, 9.111, 13.155], [5.892, 8.545, 16.238], [6.736, 7.377, 5.501], [8.136, 6.489, 15.325], [4.384, 8.617, 5.464], [4.37, 9.854, 8.01], [9.562, 7.71, 13.62], [9.787, 3.656, 10.648], [0.08, 3.554, 12.047], [8.979, 3.137, 6.038], [4.522, 7.068, 14.443], [10.008, 3.449, 9.073], [0.81, 2.246, 18.294], [9.776, 4.326, 13.234], [2.799, 2.543, 22.186], [1.058, 6.112, 19.574], [8.043, 1.132, 21.7], [2.802, 1.171, 23.66], [1.052, 3.661, 21.883], [2.738, 7.535, 20.046], [-0.699, 2.546, 22.181], [2.778, -0.259, 19.795], [4.671, 1.034, 19.509], [0.957, 4.752, 17.775], [4.548, 1.132, 21.7], [2.797, 6.431, 23.631], [6.351, 2.162, 20.082], [-0.478, 7.584, 19.912], [1.23, 3.664, 14.859], [1.054, 8.918, 21.872], [4.586, 6.102, 19.682], [-0.7, 10.268, 19.578], [6.3, 3.992, 23.704], [-0.712, 5.025, 19.772], [2.796, 3.989, 23.706], [-0.697, 7.801, 22.152], [4.548, 5.139, 23.269], [8.048, 3.658, 21.889], [3.084, 8.12, 16.226], [2.806, 9.227, 23.69], [8.053, -0.124, 23.277], [-0.71, 8.7, 18.185], [4.548, 3.659, 21.894], [-0.698, 3.991, 23.698], [6.303, 7.798, 22.156], [2.552, 3.322, 18.183], [-0.701, 6.431, 23.624], [4.545, 6.386, 21.678], [4.586, 2.608, 18.074], [7.885, 6.07, 19.564], [4.557, 8.916, 21.874], [1.052, 6.391, 21.673], [9.275, 3.863, 15.842], [2.46, 1.89, 16.569], [6.297, 1.173, 23.661], [-0.696, 9.229, 23.69], [-0.698, 1.172, 23.651], [7.996, 0.99, 19.601], [2.804, 7.798, 22.153], [6.297, 6.431, 23.632], [2.806, 2.494, 14.707], [2.814, 2.253, 19.963], [3.399, 4.519, 16.586], [4.792, 2.22, 15.137], [8.044, 6.387, 21.674], [6.306, 9.228, 23.695], [2.882, 4.987, 19.439], [8.34, 2.016, 17.764], [6.399, 10.228, 19.607], [1.051, 5.139, 23.262], [4.527, 10.072, 18.019], [6.297, 2.545, 22.187], [9.577, 2.377, 20.064], [6.25, 8.724, 18.21], [8.05, 5.139, 23.264], [5.762, 0.809, 12.79], [1.299, 7.309, 17.93], [4.555, -0.123, 23.278], [1.056, 1.135, 21.698], [9.723, 3.585, 18.333], [8.052, 8.916, 21.872], [1.055, -0.123, 23.276], [6.297, 7.538, 20.053], [1.07, 0.782, 19.634], [2.934, 8.781, 18.344], [1.212, 9.984, 17.724], [5.003, 3.468, 16.523], [4.57, 7.42, 18.206], [6.07, 4.623, 15.563], [7.286, 0.952, 15.504], [3.463, 2.379, 12.423], [3.591, 4.481, 13.73], [2.089, 0.654, 14.387], [8.115, 4.824, 17.913], [-0.527, 8.297, 16.198], [5.703, 0.642, 14.768], [2.05, 6.142, 16.421], [1.207, 0.536, 16.137], [3.251, 10.318, 12.624], [8.043, 7.582, 18.204], [8.143, 10.053, 17.615], [7.779, 4.961, 16.15], [5.126, 1.993, 11.426], [6.182, 5.031, 19.562], [5.211, 5.483, 14.037], [0.254, 5.995, 15.174]]}, "run_times": ["melt and quench of 2 cells with the learned potential PET-MAD, 64 runs (164 atoms): 2,055 to 5,384 s each on 4 vCPUs (AMD EPYC, Intel Xeon).", "r²SCAN relaxation, 128 runs (164 atoms): 103 to 858 s each on 16 vCPUs (AMD EPYC, Intel Xeon).", "HSE06 single point, 4 runs (164 atoms): 388 to 704 s each on 16 vCPUs (AMD EPYC, Intel Xeon)."]}